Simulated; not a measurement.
{"subject": "Diffusion of one Mo adatom at a B step (with a triangular microfacet) of Ag(111)", "series": ["Adatoms at a B step (with a triangular microfacet) of Ag(111), in which the adatom changes", "Mo adatoms at a B step (with a triangular microfacet) of metals' close-packed faces, in which the substrate's metal changes"], "substrate": "The cell has Ag₉₆ and one adatom, in 11.53 × 13.52 Å at 90°, and is 25.5 Å high. It was cut from the fcc crystal (a = 4.077 Å in r²SCAN+rVV10), with close-packed rows along x, and its lowest 48 atoms are held. The slab is the vicinal (3 3 2) face, whose straight steps have no kinks and lie only five or six rows apart. The clean slab was relaxed in each semilocal method, also from one random shake, which found nothing lower by over 0.02 eV. No other reconstruction was tried, whatever the real face does.", "method": {"r²SCAN+rVV10": "Plane-wave PAW in the DFT code, with a cutoff of 450 eV (the middle of a smooth one), 3 × 3 k-points centred on Γ, Gaussian smearing of 0.15 eV extrapolated to zero, and a dipole correction. Spin is collinear, with a free moment. Each site and saddle is converged to 0.03 eV/Å on DFT's own forces, and each saddle's DFT curvature along its path is negative or nearly zero, unless a doubt says otherwise. Forces had an SCF tolerance of 1e-6 eV an atom, which is looser than the default. Each energy had the default, and the program's search for lower electronic states.", "PBEsol": "Converged in the same way at its own lattice constant (-0.6%), with a cutoff of 420 eV. Its points began at r²SCAN+rVV10's, and it had no search of its own for other sites or paths.", "RPBE": "Converged in the same way at its own lattice constant (+3.3%), with a cutoff of 420 eV. Its points began at r²SCAN+rVV10's, and it had no search of its own for other sites or paths.", "search": "The learned potential PET-MAD-S v1.6.0 and then PET-OMat-S v1.0.0, corrected to this case's 45 r²SCAN+rVV10 points, proposed the structures. From 19 unlike places it found 7 sites and traced 5 paths between sites, and 3 exchanges with one surface atom, of which DFT followed the lowest if it came within about 0.6 eV of the hops. Every energy here is DFT's, but which sites a saddle joins, and the stability of each point in other directions, rest on that corrected potential.", "left_out": "The energies have no zero-point or thermal part, and no spin–orbit coupling. The cell is neutral, and the surface has no defects but those named."}, "known_errors": ["Against 5 measured barriers along steps, r²SCAN+rVV10's median error is 35% (0.27 eV), and against 10 measured Ehrlich–Schwoebel barriers it is 0.15 eV (120% of their mean size), with 0.68 eV the worst. PBEsol's are 39% and 136%, and RPBE's 30% and 98%. Always guessing the median measured value would err by 18% and 0.05 eV (44%), so both miss our marks. It was noticed afterwards that one measured descent probably counts from a trap at the step's brink. Counted so, r²SCAN+rVV10's median error falls to 0.10 eV (85%), which still misses. Real steps have kinks, at which descent can be easier. On flat faces, mostly of metals, r²SCAN+rVV10's barriers have a median error of 26% against 87 measurements, which misses our mark of 20%.", "Against 26 measured adsorption energies of metal atoms, nearly all on metals, r²SCAN+rVV10's median error is 26% (0.53 eV; always guessing the measured median gives 15%), and it binds too strongly in 21. That misses our mark of 10%.", "A harder search from other starts, begun on another potential, was made for 7 random cases of this sort (1 slower one had not ended, and may do worse). It changed none of 27 barriers by over 0.03 eV, and 1 more had a value in only one of the searches. Rearranged structures are only met by chance, and it met one over 0.1 eV below the usual search's lowest in none of those cases.", "In 4 random cases at steps, one more layer with a finer k-mesh and more vacuum changed barriers by a mean of 0.02 eV (4% of their mean size) and at most 0.05 eV, and adsorption energies by a mean of 0.01 eV (1% or less of their mean size) and at most 0.01 eV. It changed one case's Ehrlich–Schwoebel barriers by more, from +0.09 to -0.06 eV by a hop, and from -0.07 to -0.16 by exchange. Wider terraces weren't tried. "], "meanings": "An adsorption energy is from the clean slab and the free atom, and is negative where the atom binds. The terrace's hop runs along the step, between the first and second rows behind the edge's own. A barrier for descending counts from the lowest site at the brink, or from the terrace's if the brink has none. An Ehrlich–Schwoebel barrier is the descent's saddle less that of the terrace's hop. In an exchange the adatom takes the place of an atom of the edge, and pushes it out to the step's foot. Exchange on the terrace and along the foot isn't covered, though on some (100) faces it is the terrace's easier move.", "doubts": ["Some of these results are doubtful; see the notes after them."], "energies_eV": {"barrier for hopping on the terrace": {"r²SCAN+rVV10": 0.029, "PBEsol": 0.03, "RPBE": 0.023}, "barrier for hopping along the step's foot": {"r²SCAN+rVV10": 0.273, "PBEsol": 0.32, "RPBE": 0.249}, "barrier for descending by a hop": {"r²SCAN+rVV10": 0.431, "PBEsol": 0.534, "RPBE": 0.378}, "Ehrlich–Schwoebel barrier, by a hop": {"r²SCAN+rVV10": 0.424, "PBEsol": 0.513, "RPBE": 0.344}, "barrier for descending by exchange": {"r²SCAN+rVV10": 0.119, "PBEsol": 0.078, "RPBE": 0.068}, "Ehrlich–Schwoebel barrier, by exchange": {"r²SCAN+rVV10": 0.112, "PBEsol": 0.057, "RPBE": 0.034}, "energy at the step's foot, from the terrace": {"r²SCAN+rVV10": -0.678, "PBEsol": -0.821, "RPBE": -0.552}, "adsorption energy at the step's foot": {"r²SCAN+rVV10": -2.64, "PBEsol": -3.068, "RPBE": -2.033}, "adsorption energy in the rearranged structure": {"r²SCAN+rVV10": -2.898}}, "agreement_between_methods": ["The barrier for hopping along the step's foot spans 0.071 eV among these 3 methods, or 25% of their mean size.", "The adsorption energy at the step's foot spans 1.035 eV among these 3 methods, or 40% of their mean size.", "Of descent by a hop and descent by exchange, descent by exchange is lower in r²SCAN+rVV10, PBEsol and RPBE.", "They agree on the sign of each energy that more than one of them gives."], "rates_per_second": {"about": "At 25, 100, 250 and 400 °C, for crossing one copy of that saddle from the site that its barrier counts from, by transition-state theory with no tunnelling or recrossing. Every method takes r²SCAN+rVV10's prefactors, which treat the adatom alone, on a held slab, as a quantum harmonic oscillator. The prefactors haven't been checked against measurements, and an error of 0.1 eV in a barrier changes a rate 49-fold at 25 °C and 5.6-fold at 400 °C.", "hopping on the terrace": {"prefactor": "1.1e12, 1.1e12, 1.1e12, 1.1e12 (from vibrations of 1.5, 1.6 and 3.6 THz at the site, and 2.1 and 3.7 THz across the saddle)", "note": "The barrier is under 3 kT from 25 °C in r²SCAN+rVV10, PBEsol and RPBE. The motion is then no longer by separate hops, and the rate is only a scale.", "r²SCAN+rVV10": "3.6e11, 4.5e11, 5.9e11, 6.8e11", "PBEsol": "3.5e11, 4.4e11, 5.7e11, 6.7e11", "RPBE": "4.6e11, 5.5e11, 6.7e11, 7.5e11", "fastest_over_slowest": "1.3, 1.2, 1.2, 1.1"}, "hopping along the step's foot": {"prefactor": "1.6e12, 1.6e12, 1.6e12, 1.6e12 (from vibrations of 1.9, 3.0 and 3.4 THz at the site, and 3.2 and 3.8 THz across the saddle)", "r²SCAN+rVV10": "3.9e7, 3.3e8, 3.7e9, 1.4e10", "PBEsol": "6.2e6, 7.6e7, 1.3e9, 6.4e9", "RPBE": "9.8e7, 6.9e8, 6.4e9, 2.2e10", "fastest_over_slowest": "16, 9.1, 4.8, 3.4"}, "descending by a hop": {"prefactor": "1.4e12, 1.4e12, 1.4e12, 1.4e12 (from vibrations of 1.5, 1.7 and 3.6 THz at the site, and 2.0 and 3.3 THz across the saddle)", "r²SCAN+rVV10": "7.1e4, 2.1e6, 9.6e7, 8.1e8", "PBEsol": "1.3e3, 8.4e4, 9.8e6, 1.4e8", "RPBE": "5.6e5, 1.1e7, 3.1e8, 2.0e9", "fastest_over_slowest": "4.3e2, 1.3e2, 32, 15"}, "descending by exchange": {"prefactor": "1.1e12, 1.1e12, 1.1e12, 1.1e12 (assumed to be that for hopping on the terrace, so these rates may be tenfold off or more)", "note": "The barrier is under 3 kT from 25 °C in RPBE, and from 100 °C in PBEsol, and from 250 °C in r²SCAN+rVV10. The motion is then no longer by separate hops, and the rate is only a scale.", "r²SCAN+rVV10": "1.1e10, 2.8e10, 8.0e10, 1.4e11", "PBEsol": "5.4e10, 9.9e10, 2.0e11, 2.9e11", "RPBE": "7.9e10, 1.3e11, 2.5e11, 3.5e11", "fastest_over_slowest": "7.3, 4.9, 3.1, 2.4"}}, "sites_and_saddles_in_r²SCAN+rVV10": {"terrace site": {"nearest_neighbours_A": "2 Ag at 2.82, 1 Ag at 2.84", "distance_beyond_the_edge's_row_A": -4.16, "height_over_the_edge's_row_A": 2.33, "most_displaced_atom_of_the_slab": "Ag, by 0.05 Å", "adatom's_Bader_charge_e": 0.37, "adatom's_Hirshfeld_moment_muB": 4.64, "cell's_moment_muB": 4.62, "change_in_the_work_function_eV": -0.33, "atoms_around_the_adatom_A": "Mo 0.00 0.00 0.00; Ag 1.47 -0.37 -2.37; Ag -1.48 -0.37 -2.37; Ag 0.00 2.10 -1.91; Ag 0.00 -2.78 -2.72; Ag 2.87 2.06 -1.87; Ag -2.88 2.06 -1.88"}, "saddle on the terrace": {"energy_over_the_terrace_site_eV": 0.029, "nearest_neighbours_A": "2 Ag at 2.76, 1 Ag at 3.21, 1 Ag at 3.23", "distance_beyond_the_edge's_row_A": -3.69, "height_over_the_edge's_row_A": 2.3, "most_displaced_atom_of_the_slab": "Ag, by 0.14 Å", "adatom's_Bader_charge_e": 0.37, "adatom's_Hirshfeld_moment_muB": 4.63, "cell's_moment_muB": 4.6, "change_in_the_work_function_eV": -0.33, "adatom's_rough_share_of_the_motion_along_the_path": 0.99, "atoms_around_the_adatom_A": "Mo 0.00 0.00 0.00; Ag -0.78 -0.87 -2.49; Ag 0.76 1.69 -2.04; Ag 2.09 -0.81 -2.29; Ag -2.12 1.56 -1.87; Ag 0.69 -3.27 -2.80; Ag 3.60 1.61 -1.95; Ag -0.73 4.03 -1.61"}, "site at the brink": {"energy_over_the_terrace_site_eV": 0.022, "nearest_neighbours_A": "2 Ag at 2.81, 1 Ag at 2.85", "distance_beyond_the_edge's_row_A": -1.67, "height_over_the_edge's_row_A": 2.31, "most_displaced_atom_of_the_slab": "Ag, by 0.05 Å", "adatom's_Bader_charge_e": 0.36, "adatom's_Hirshfeld_moment_muB": 4.64, "cell's_moment_muB": 4.54, "change_in_the_work_function_eV": -0.35, "atoms_around_the_adatom_A": "Mo 0.00 0.00 0.00; Ag 1.47 -0.39 -2.36; Ag -1.49 -0.39 -2.36; Ag -0.01 2.07 -1.97; Ag -0.01 -2.80 -2.71; Ag 2.86 2.02 -1.95; Ag -2.88 2.03 -1.95"}, "saddle of the descent by a hop": {"energy_over_the_terrace_site_eV": 0.452, "nearest_neighbours_A": "2 Ag at 2.78", "distance_beyond_the_edge's_row_A": 1.14, "height_over_the_edge's_row_A": 2.04, "most_displaced_atom_of_the_slab": "Ag, by 0.04 Å", "adatom's_Bader_charge_e": 0.31, "adatom's_Hirshfeld_moment_muB": 4.93, "cell's_moment_muB": 4.91, "change_in_the_work_function_eV": -0.34, "adatom's_rough_share_of_the_motion_along_the_path": 0.98, "atoms_around_the_adatom_A": "Mo 0.00 0.00 0.00; Ag -1.48 -0.77 -2.22; Ag 1.48 -0.77 -2.22; Ag 0.00 -3.18 -2.53; Ag 0.00 0.60 -4.22; Ag -4.33 -0.77 -2.21; Ag 4.33 -0.77 -2.21"}, "saddle of the descent by exchange": {"energy_over_the_terrace_site_eV": 0.141, "nearest_neighbours_A": "1 Ag at 2.73, 1 Ag at 2.78, 1 Ag at 2.84", "distance_beyond_the_edge's_row_A": -1.01, "height_over_the_edge's_row_A": 1.97, "most_displaced_atom_of_the_slab": "Ag, by 0.77 Å", "adatom's_Bader_charge_e": 0.38, "adatom's_Hirshfeld_moment_muB": 4.44, "cell's_moment_muB": 4.35, "change_in_the_work_function_eV": -0.25, "adatom's_rough_share_of_the_motion_along_the_path": 0.28, "atoms_around_the_adatom_A": "Mo 0.00 0.00 0.00; Ag -0.16 2.11 -1.73; Ag 1.33 -1.16 -2.15; Ag -1.56 -1.11 -2.10; Ag 2.58 1.30 -1.70; Ag -2.90 1.32 -1.72"}, "site at the step's foot": {"energy_over_the_terrace_site_eV": -0.678, "nearest_neighbours_A": "1 Ag at 2.84, 2 Ag at 2.87, 2 Ag at 2.92", "distance_beyond_the_edge's_row_A": 2.56, "height_over_the_edge's_row_A": 0.04, "most_displaced_atom_of_the_slab": "Ag, by 0.11 Å", "adatom's_Bader_charge_e": 0.44, "adatom's_Hirshfeld_moment_muB": 4.27, "cell's_moment_muB": 4.54, "change_in_the_work_function_eV": -0.1, "atoms_around_the_adatom_A": "Mo 0.00 0.00 0.00; Ag 0.00 -1.18 -2.58; Ag 1.45 1.31 -2.10; Ag -1.46 1.31 -2.10; Ag 1.43 -2.51 -0.44; Ag -1.43 -2.50 -0.44; Ag 2.88 -1.13 -2.47; Ag -2.88 -1.13 -2.47; Ag 0.00 3.70 -1.65"}, "saddle along the step's foot": {"energy_over_the_terrace_site_eV": -0.405, "nearest_neighbours_A": "1 Ag at 2.70, 1 Ag at 2.73, 2 Ag at 3.05", "distance_beyond_the_edge's_row_A": 2.53, "height_over_the_edge's_row_A": 0.06, "most_displaced_atom_of_the_slab": "Ag, by 0.22 Å", "adatom's_Bader_charge_e": 0.43, "adatom's_Hirshfeld_moment_muB": 4.33, "cell's_moment_muB": 4.5, "change_in_the_work_function_eV": -0.11, "adatom's_rough_share_of_the_motion_along_the_path": 0.93, "atoms_around_the_adatom_A": "Mo 0.00 0.00 0.00; Ag 0.00 1.44 -2.28; Ag 0.00 -2.70 -0.43; Ag 1.42 -1.11 -2.46; Ag -1.42 -1.11 -2.46; Ag 2.86 1.30 -2.05; Ag -2.86 1.30 -2.05; Ag 2.84 -2.47 -0.46; Ag -2.84 -2.47 -0.46"}, "rearranged structure": {"energy_over_the_terrace_site_eV": -0.936, "nearest_neighbours_A": "1 Ag at 2.88, 1 Ag at 2.89, 3 Ag at 2.91, 2 Ag at 2.92, 1 Ag at 2.94", "distance_beyond_the_edge's_row_A": 0.1, "height_over_the_edge's_row_A": 0.11, "most_displaced_atom_of_the_slab": "Ag, by 2.95 Å, with its neighbours 1 Ag at 2.75, 1 Ag at 2.77, 1 Ag at 2.82, 1 Ag at 2.83, 1 Mo at 2.88 Å", "adatom's_Bader_charge_e": 0.53, "adatom's_Hirshfeld_moment_muB": 3.76, "cell's_moment_muB": 4.18, "change_in_the_work_function_eV": -0.02, "atoms_around_the_adatom_A": "Mo 0.00 0.00 0.00; Ag -1.58 2.40 0.27; Ag 1.45 1.29 -2.15; Ag -0.01 -1.21 -2.64; Ag 2.90 -0.08 -0.13; Ag -2.91 -0.06 -0.08; Ag 1.43 -2.50 -0.47; Ag -1.44 -2.49 -0.47; Ag -1.45 1.25 -2.23; Ag -0.01 3.71 -1.68; Ag 2.87 -1.22 -2.66; Ag -2.89 -1.22 -2.65"}}, "clean_surface": {"work_function_eV": {"r²SCAN+rVV10": 4.37, "PBEsol": 4.46, "RPBE": 4.12}}, "free_atom": {"moment_muB": {"r²SCAN+rVV10": 6.0, "PBEsol": 6.0, "RPBE": 6.0}}, "notes_on_the_results": {"doubts": ["The search met a structure in which the atom has gone beneath the surface, or displaced or reacted with its atoms, and which is 0.26 eV lower in r²SCAN+rVV10. So any barriers are those of a metastable adatom. In r²SCAN+rVV10 that structure is the exchange's end."]}, "run_times": ["r²SCAN+rVV10 relaxation of a bulk metal in the DFT code (1 atoms): 8 s on 8 vCPUs (AMD EPYC).", "r²SCAN+rVV10 relaxation of a clean slab (96 atoms): 615 s on 16 vCPUs (AMD EPYC).", "search for sites and paths on the learned potential PET-MAD-S v1.6.0 (97 atoms): 545 s on 8 vCPUs (AMD EPYC).", "r²SCAN+rVV10 single points that steer the search in the DFT code, 14 runs (97 atoms): 145 to 1,449 s each on 16 vCPUs (AMD EPYC, AMD EPYC 9755, Intel Xeon, Intel Xeon 6975P-C).", "search for sites and paths on the learned potential PET-OMat-S v1.0.0, corrected to the DFT points so far, 5 runs (97 atoms): 155 to 434 s each on 8 vCPUs (AMD EPYC, Intel Xeon).", "r²SCAN+rVV10 points that settle a minimum, and its search for lower states, in the DFT code, 5 runs (97 atoms): 544 to 1,639 s each on 16 vCPUs (AMD EPYC, Intel Xeon).", "r²SCAN+rVV10 points that settle a saddle, and its search for lower states, in the DFT code, 4 runs (97 atoms): 1,182 to 11,467 s each on 16 vCPUs (AMD EPYC, Intel Xeon).", "r²SCAN+rVV10 single point of a clean slab, with the search for lower states, in the DFT code (96 atoms): 610 s on 16 vCPUs (AMD EPYC).", "r²SCAN+rVV10 states of a free atom in the DFT code (1 atoms): 25 s on 8 vCPUs (AMD EPYC).", "r²SCAN+rVV10 single points for the adatom's vibrations in the DFT code, 6 runs (97 atoms): 953 to 1,974 s each on 16 vCPUs (AMD EPYC, Intel Xeon).", "PBEsol relaxation of a bulk metal in the DFT code (1 atoms): 8 s on 8 vCPUs (AMD EPYC).", "PBEsol relaxation of a clean slab, 2 runs (96 atoms): 49 to 337 s each on 16 vCPUs (AMD EPYC).", "PBEsol single point of a clean slab, with the search for lower states, in the DFT code (96 atoms): 371 s on 16 vCPUs (AMD EPYC).", "PBEsol states of a free atom in the DFT code (1 atoms): 10 s on 8 vCPUs (AMD EPYC).", "PBEsol points that settle a minimum, and its search for lower states, in the DFT code, 3 runs (97 atoms): 437 to 1,096 s each on 16 vCPUs (AMD EPYC, Intel Xeon).", "PBEsol points that settle a saddle, and its search for lower states, in the DFT code, 4 runs (97 atoms): 605 to 1,188 s each on 16 vCPUs (AMD EPYC, Intel Xeon).", "RPBE relaxation of a bulk metal in the DFT code (1 atoms): 8 s on 8 vCPUs (AMD EPYC).", "RPBE relaxation of a clean slab, 2 runs (96 atoms): 40 to 499 s each on 16 vCPUs (AMD EPYC).", "RPBE single point of a clean slab, with the search for lower states, in the DFT code (96 atoms): 484 s on 16 vCPUs (AMD EPYC).", "RPBE states of a free atom in the DFT code (1 atoms): 9 s on 8 vCPUs (AMD EPYC).", "RPBE points that settle a minimum, and its search for lower states, in the DFT code, 3 runs (97 atoms): 506 to 1,420 s each on 16 vCPUs (AMD EPYC, Intel Xeon).", "RPBE points that settle a saddle, and its search for lower states, in the DFT code, 4 runs (97 atoms): 615 to 1,346 s each on 16 vCPUs (AMD EPYC, Intel Xeon).", "PBEsol points that settle a minimum, and its search for lower states, in the DFT code (97 atoms): 38 s on one H100.", "RPBE points that settle a minimum, and its search for lower states, in the DFT code (97 atoms): 35 s on one H100."]}